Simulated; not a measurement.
{"formula": "Bi2O2(SeO3)", "space_group": "Aem2", "property": "core-level shift in X-ray photoemission", "of": {"line": "Bi 4f", "reference": "bismuth, in space group 166"}, "method": {"name": "r²SCAN without spin–orbit coupling, with a core electron taken out of one atom in a supercell of 96 atoms, and the valence electrons relaxed (ΔSCF). Our own script subtracts the reference crystal's result", "program": "VASP 6.6.1, with our DFT code and pydefect 0.10.1 for a charged supercell's images", "known_error": "In our tests on 16 lines of oxides with a gap, 11 shifts were 0.4 to 1.5 eV above the measured ones, by 1.1 on average, and the others, which were Ti's and those of the narrow-gap Bi₂O₂Se, were up to 0.8 below them."}, "notes": ["The hole leaves the supercell charged. The screening part includes a correction of +0.37 eV for its periodic images, with the electrons' permittivity of 4.5 to 5.1 that our DFT code gives in r²SCAN.", "Counted from the valence band's top, as the known error's measurements of such crystals are too, a shift tells as much of that top as of the atom's charge. Counted from the Fermi level, as most spectra are, the line would lie higher by up to that top's real distance from the conduction band. The top is r²SCAN's, whose error differs between kinds of state, so a small shift between two crystals with unlike tops may be the functional's.", "The sites of Bi are numbered as the structure lists them, and a value without a site is the mean over its atoms.", "A positive shift is a higher binding energy than the reference's. The initial-state part is from the level's depth in the ground state, and the screening part is positive where the hole is screened less well than in the reference. Satellites, vibrations and surfaces are left out.", "The level's depth is from the crystal's own cell, and the screening part from two runs of the supercell with the same settings, with the hole and without. There the hole's atom is a species of its own, and the others may have softer PAW files.", "The reference was calculated at its measured structure.", "The remaining notes are on the crystal's structure and ground state.", "Without spin–orbit coupling, a wide gap in r²SCAN+rVV10 of an oxide of Bi is typically within about 10% of the measured edge of absorption.", "With spin–orbit coupling a gap in r²SCAN+rVV10 is usually too narrow, so it needn't be nearer the real one than the gap without."], "caution": "Some of these results are doubtful; see the notes after them.", "values": {"binding_energy_from_the_valence_band_top_eV": 157.16, "binding_energy_shift_eV": 0.16, "initial_state_part_eV": -1.18, "screening_part_eV": 1.34, "binding_energy_from_the_valence_band_top_by_site_eV": {"Bi1": 157.11, "Bi2": 157.29, "Bi3": 157.12}, "binding_energy_shift_by_site_eV": {"Bi1": 0.11, "Bi2": 0.29, "Bi3": 0.12}, "initial_state_part_by_site_eV": {"Bi1": -1.23, "Bi2": -1.05, "Bi3": -1.22}, "screening_part_by_site_eV": {"Bi1": 1.34, "Bi2": 1.34, "Bi3": 1.35}, "counted_from": "the valence band's top", "reference_counted_from": "the Fermi level"}, "structure": {"cell": {"a": 11.324, "b": 16.244, "c": 5.475}, "sites": [["Bi", "4c", 0.1193, 0.25, 0], ["Bi", "4c", 0.379, 0.25, 0.4682], ["Bi", "8d", 0.1113, 0.0851, 0.4653], ["Se", "8d", 0.3599, 0.0852, 0.9533], ["O", "4a", 0, 0, 0.2499], ["O", "4c", 0.2045, 0.25, 0.3635], ["O", "8d", 0.0109, 0.1625, 0.1958], ["O", "8d", 0.2301, 0.0548, 0.0796], ["O", "8d", 0.3029, 0.1565, 0.7525], ["O", "8d", 0.4221, 0.1452, 0.1732]], "relaxed_in": "r²SCAN+rVV10", "starting_structure": "a measured one from the Crystallography Open Database"}, "ground_state": {"method": "r²SCAN+rVV10", "program": "our DFT code", "energy_above_hull_meV_per_atom": 0, "magnetic_order": "none"}, "notes_on_the_results": {"notes": ["In the supercell of the reference, bismuth, the hole raises the Fermi level by 0.3 eV, so these energies may all be too low by up to that much.", "The remaining notes are on the crystal's structure and ground state.", "The ground state's band edges weren't searched for again with spin–orbit coupling, so its gap with that may be too wide."]}, "run_times": {"this_property": ["Our DFT code, r²SCAN DFPT permittivity and Born charges with their ground state (32 atoms, 24 k-points, further k-points of its own for the field's response): 43 s on 16 vCPUs (AMD EPYC).", "pydefect, image-charge correction: 2 s on 4 vCPUs (Intel Xeon).", "Its runs, timed or not, include those on its reference."]}}